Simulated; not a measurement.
{"material": "amorphous SiO₂/largely crystalline HfO₂ with an oxide layer of 50% Dy and 50% Sm", "family": "dipole layers between amorphous silica and largely crystalline hafnia", "design": {"dopant": "Dy", "codopant": "Sm", "share": 50}, "added_cations_1e14_per_cm2": {"Dy": 3.63, "Sm": 3.63}, "method": "Learned potentials made this structure. NEP89 quenched the two films, and PET-MAD relaxed them, and then, with every mass set to 25 u, melted the middle of the stack at 5000 K, held it at 3200 K for 4.5 ps, cooled it to 1400 K in 9 ps and then to 100 K, and relaxed it. r²SCAN in our DFT code at 500 eV (PAW, Γ point, dipole correction) then relaxed it for up to 12 steps, towards 0.12 eV/Å. Atoms tagged 0 stayed where the potentials put them, and those tagged 2 moved as one body. The undoped stacks' and crystalline oxides' values were calculated beforehand in our DFT code, with the same PAW files. A threshold shift is the vacuum step of a blank, which is the same stack with a layer of HfO₂, less this stack's. The learned potential is poor for open 4f shells, so it melted Y in place of Dy, and only the DFT relaxation tells the two apart. There Dy is trivalent, with its 4f electrons held in the core, so their levels are left out of the gap. The learned potential is poor for open 4f shells, so it melted Y in place of Sm, and only the DFT relaxation tells the two apart. There Sm is trivalent, with its 4f electrons held in the core, so their levels are left out of the gap.", "check_against_measurements": "This method missed its check: for six elements, differences between mean shifts were 0.32 V off, where 0.25 was allowed and predicting no change gives 0.44. That supports a large change's direction, and not its size. The other quantities are unchecked. Measured with Dy alone, in other stacks: about −0.25 V from a 1 nm cap, of which an unknown share reached the interface (Van Elshocht et al., Journal of Vacuum Science and Technology B 27, 209, 2009). No measured shift was compared for Sm.", "limits": "There is no silicon channel, gate metal or fixed charge, and the layer was put at the interface by hand. The potentials have no explicit long-range electrostatics. PET-MAD's energies favour large dipoles more than r²SCAN's do, so it probably exaggerates differences between layers. The slab's free faces can set its gap. The melt's height is fixed by an assumed volume for each oxide, which the added thickness mostly repeats.", "note": "This is one small glass. Its step scatters from glass to glass by 0.6 to 1.2 V, depending on the layer, so only the mean of many is a prediction. A state's shares are as our DFT code divides it among the atoms, and another division would give other shares.", "caution": "Some of these results are doubtful; see the notes after them.", "zero_of_the_shifts": "The blank only adds HfO₂ to HfO₂, which should shift nothing, yet its vacuum step lies 0.26 ± 0.05 V from that of the stack with no layer, for an unknown cause. So the zero of these shifts is unsure by about that much, and those from the blank were mostly more negative than the measured ones.", "threshold_shift_of_all_cells_V": {"mean": -0.524, "standard_error": 0.077, "cells": 128, "mean_from_the_stack_with_no_layer": -0.259}, "r2SCAN": {"vacuum_step_hafnia_less_silica_eV": -1.792, "slab_gap_eV": 3.931, "highest_filled_state_shares": {"Si": 0.02, "O": 0.95, "Hf": 0.02, "Sm": 0.01, "Dy": 0.01}, "lowest_empty_state_shares": {"Si": 0.0, "O": 0.41, "Hf": 0.59, "Sm": 0.0, "Dy": 0.0}, "threshold_shift_V": 0.396, "largest_force_left_eV_per_angstrom": 0.06, "dopants": {"Dy": {"effective_coordination_number": 5.83, "oxygen_bond_angstrom": 2.307, "share_of_its_oxygens_on_Si": 0.28, "share_of_its_oxygens_on_Hf": 0.84}, "Sm": {"effective_coordination_number": 5.07, "oxygen_bond_angstrom": 2.3, "share_of_its_oxygens_on_Si": 0.35, "share_of_its_oxygens_on_Hf": 0.7}}, "Si_O_Si_bridges": 43, "oxygens_on_one_Si": 10, "O_O_bonds": 0}, "structure_from_the_learned_potentials": {"cell_angstrom": [10.5, 10.5, 29.0], "elements": "Si O O Si O O O O O O O O O O Si O O O O Si O Si O Si O O O Si O O Si O Si Si O O O O O Si O O Si Si Si Si Si O O O O O O Si Si O O O Si Si Si Si O O O O O O Si Si O O O O Hf O O Hf Hf O O Hf O O O O O Hf Hf O O Hf Hf O O Hf O O O O O Hf O O O Hf Hf Hf O O Hf O O O Hf O O O O O O O O Hf O Hf Hf Hf Hf O O O O O O O O Hf Hf Hf Hf O O O Sm O O O Dy Sm O Dy O Sm O O O O O O Dy Dy Sm O", "tags": "10011111001101001000000010101101100110010001010000011001001111001111100122122122222111111222112121112121222112121222112211221121211122121222111111111111111111111111", "positions_angstrom": [[5.49, 5.131, 9.784], [6.033, 1.217, 6.16], [3.886, 8.082, 8.476], [4.285, 2.549, 10.81], [1.728, 8.037, 13.95], [0.165, 6.389, 14.843], [10.218, 10.272, 9.788], [6.816, 4.242, 10.163], [4.447, 2.524, 7.887], [1.002, 2.716, 5.123], [4.118, 2.452, 12.381], [8.298, 2.474, 11.725], [8.086, 0.843, 7.846], [1.488, 8.068, 9.603], [3.244, 1.565, 8.416], [6.092, 9.52, 7.692], [0.358, 6.419, 12.235], [9.304, 9.105, 7.895], [6.905, 5.936, 5.889], [1.547, 9.244, 5.727], [5.449, 5.414, 8.139], [9.769, 4.477, 8.356], [0.288, 3.91, 7.256], [2.596, 6.413, 5.85], [6.165, 10.333, 12.389], [10.462, 9.365, 5.448], [7.716, 10.335, 10.136], [6.982, 0.121, 6.862], [0.948, 9.217, 11.805], [4.338, 4.071, 10.241], [2.14, 1.703, 5.738], [8.864, 5.089, 11.395], [1.992, 9.447, 13.037], [4.805, 9.402, 8.663], [7.857, 9.764, 5.794], [9.075, 3.356, 9.31], [3.52, 7.122, 19.425], [8.753, 5.523, 7.666], [1.642, 5.239, 5.252], [8.898, 9.616, 14.68], [5.622, 3.816, 5.988], [9.032, 7.354, 5.831], [8.516, 5.862, 6.102], [8.38, 2.082, 13.359], [4.952, 2.414, 6.336], [0.28, 7.369, 13.559], [9.152, 8.893, 6.26], [4.192, 6.049, 5.831], [2.104, 0.169, 5.186], [2.278, 7.878, 5.145], [9.487, 4.816, 5.241], [3.01, 1.897, 9.97], [9.61, 7.721, 10.505], [5.515, 5.344, 6.503], [2.284, 7.912, 8.227], [5.318, 9.513, 10.18], [2.138, 6.531, 7.405], [2.01, 1.713, 7.374], [8.817, 10.309, 8.931], [0.3, 8.865, 10.389], [9.981, 6.155, 10.856], [8.239, 3.734, 10.68], [3.814, 0.082, 8.254], [1.738, 9.137, 7.331], [0.061, 5.43, 9.508], [6.222, 6.343, 16.408], [5.394, 6.467, 10.666], [5.636, 1.632, 10.399], [6.298, 0.224, 10.848], [0.465, 4.179, 5.666], [3.65, 2.209, 5.389], [3.507, 9.383, 12.593], [7.268, 10.082, 23.81], [2.02, 3.07, 23.828], [4.821, 6.664, 17.957], [2.021, 10.075, 23.816], [4.464, 6.567, 23.877], [4.734, 1.409, 19.675], [5.893, 3.071, 22.336], [9.708, 3.074, 23.874], [7.268, 3.078, 23.804], [0.648, 10.076, 22.344], [9.71, 6.578, 23.868], [3.208, 2.653, 20.045], [4.764, 3.675, 15.271], [1.08, 8.335, 17.896], [1.638, 3.299, 18.15], [6.875, 4.699, 19.67], [8.972, 1.519, 20.226], [2.02, 6.578, 23.826], [4.464, 3.065, 23.872], [0.65, 3.077, 22.353], [9.979, 3.776, 18.262], [8.32, 5.171, 15.052], [10.033, 4.825, 22.058], [1.652, 1.46, 19.3], [2.056, 8.323, 21.864], [8.464, 10.247, 19.554], [0.3, 2.878, 20.289], [0.02, 5.417, 17.101], [7.305, 8.325, 21.859], [7.099, 8.664, 19.502], [10.031, 8.327, 22.052], [3.222, 10.466, 19.327], [2.06, 4.828, 21.871], [8.563, 8.326, 23.441], [3.312, 1.318, 23.449], [3.275, 3.337, 16.492], [1.017, 6.569, 20.217], [7.306, 4.833, 21.855], [10.08, 9.829, 18.07], [4.463, 10.068, 23.874], [8.735, 8.259, 18.219], [9.709, 10.076, 23.867], [8.559, 1.326, 23.438], [7.303, 1.326, 21.852], [9.769, 2.77, 13.891], [6.382, 6.734, 20.02], [10.032, 1.329, 22.054], [4.777, 1.319, 22.053], [5.886, 10.179, 20.224], [9.677, 2.968, 16.528], [4.782, 4.822, 22.061], [3.312, 8.317, 23.45], [5.941, 2.94, 20.308], [1.934, 8.247, 19.761], [8.56, 4.825, 23.441], [5.726, 8.296, 15.541], [5.894, 10.071, 22.342], [10.05, 1.392, 18.529], [1.613, 3.707, 15.349], [0.682, 10.061, 20.096], [2.056, 1.33, 21.864], [4.78, 8.319, 22.059], [8.276, 5.229, 18.35], [7.27, 6.577, 23.82], [4.469, 1.824, 17.753], [0.651, 6.576, 22.349], [5.899, 6.572, 22.347], [3.315, 4.819, 23.454], [10.165, 4.345, 15.147], [5.09, 4.821, 18.763], [5.911, 8.509, 17.892], [3.093, 1.533, 15.556], [6.281, 4.976, 14.533], [5.125, 10.151, 15.34], [3.149, 5.419, 17.26], [1.461, 0.153, 13.904], [0.814, 1.423, 15.415], [1.792, 6.858, 16.36], [9.629, 8.51, 13.702], [8.522, 6.63, 16.74], [1.473, 0.471, 17.417], [3.595, 10.38, 16.972], [8.573, 0.477, 13.822], [6.984, 2.653, 13.962], [5.583, 7.141, 13.908], [7.713, 8.705, 15.349], [3.807, 7.942, 16.49], [8.282, 3.128, 19.443], [2.764, 4.791, 19.624], [4.975, 1.509, 14.065], [5.137, 8.162, 12.016], [9.796, 10.08, 15.996]]}, "structure_after_r2SCAN": {"cell_angstrom": [10.5, 10.5, 29.0], "elements": "Si O O Si O O O O O O O O O O Si O O O O Si O Si O Si O O O Si O O Si O Si Si O O O O O Si O O Si Si Si Si Si O O O O O O Si Si O O O Si Si Si Si O O O O O O Si Si O O O O Hf O O Hf Hf O O Hf O O O O O Hf Hf O O Hf Hf O O Hf O O O O O Hf O O O Hf Hf Hf O O Hf O O O Hf O O O O O O O O Hf O Hf Hf Hf Hf O O O O O O O O Hf Hf Hf Hf O O O Sm O O O Dy Sm O Dy O Sm O O O O O O Dy Dy Sm O", "tags": "10011111001101001000000010101101100110010001010000011001001111001111100122122122222111111222112121112121222112121222112211221121211122121222111111111111111111111111", "positions_angstrom": [[5.514, 5.095, 9.762], [6.033, 1.217, 6.16], [3.886, 8.082, 8.476], [4.286, 2.544, 10.8], [1.816, 7.912, 13.849], [0.221, 6.254, 14.743], [10.211, 10.248, 9.796], [6.827, 4.186, 10.135], [4.447, 2.524, 7.887], [1.002, 2.716, 5.123], [4.165, 2.422, 12.372], [8.336, 2.415, 11.675], [8.086, 0.843, 7.846], [1.451, 8.022, 9.58], [3.244, 1.565, 8.416], [6.092, 9.52, 7.692], [0.427, 6.336, 12.15], [9.304, 9.105, 7.895], [6.905, 5.936, 5.889], [1.547, 9.244, 5.727], [5.449, 5.414, 8.139], [9.769, 4.477, 8.356], [0.288, 3.91, 7.256], [2.596, 6.413, 5.85], [6.197, 10.418, 12.364], [10.462, 9.365, 5.448], [7.722, 10.341, 10.128], [6.982, 0.121, 6.862], [0.964, 9.152, 11.768], [4.342, 4.072, 10.246], [2.14, 1.703, 5.738], [8.86, 5.053, 11.366], [2.018, 9.364, 12.984], [4.805, 9.402, 8.663], [7.857, 9.764, 5.794], [9.089, 3.33, 9.28], [3.6, 7.011, 19.322], [8.753, 5.523, 7.666], [1.642, 5.239, 5.252], [9.005, 9.514, 14.616], [5.622, 3.816, 5.988], [9.032, 7.354, 5.831], [8.516, 5.862, 6.102], [8.46, 1.956, 13.289], [4.952, 2.414, 6.336], [0.355, 7.257, 13.486], [9.152, 8.893, 6.26], [4.192, 6.049, 5.831], [2.104, 0.169, 5.186], [2.278, 7.878, 5.145], [9.487, 4.816, 5.241], [3.006, 1.896, 9.969], [9.581, 7.684, 10.509], [5.515, 5.344, 6.503], [2.284, 7.912, 8.227], [5.329, 9.547, 10.168], [2.138, 6.531, 7.405], [2.01, 1.713, 7.374], [8.821, 10.309, 8.924], [0.275, 8.825, 10.37], [9.982, 6.115, 10.825], [8.254, 3.687, 10.648], [3.814, 0.082, 8.254], [1.738, 9.137, 7.331], [0.072, 5.41, 9.487], [6.365, 6.203, 16.389], [5.47, 6.436, 10.631], [5.639, 1.655, 10.341], [6.304, 0.265, 10.811], [0.465, 4.179, 5.666], [3.65, 2.209, 5.389], [3.53, 9.398, 12.538], [7.362, 9.938, 23.727], [2.114, 2.927, 23.744], [4.956, 6.503, 17.914], [2.115, 9.931, 23.732], [4.558, 6.424, 23.793], [4.821, 1.264, 19.607], [5.987, 2.927, 22.253], [9.802, 2.931, 23.79], [7.362, 2.934, 23.72], [0.742, 9.932, 22.26], [9.804, 6.434, 23.784], [3.302, 2.521, 19.976], [4.86, 3.48, 15.231], [1.208, 8.25, 17.808], [1.723, 3.168, 18.086], [6.983, 4.544, 19.602], [9.049, 1.374, 20.149], [2.114, 6.434, 23.743], [4.558, 2.922, 23.788], [0.744, 2.933, 22.269], [10.067, 3.621, 18.178], [8.436, 5.029, 14.995], [10.127, 4.682, 21.975], [1.737, 1.331, 19.25], [2.151, 8.179, 21.781], [8.514, 10.152, 19.391], [0.393, 2.742, 20.222], [0.097, 5.263, 17.021], [7.399, 8.181, 21.776], [7.21, 8.532, 19.412], [10.125, 8.183, 21.969], [3.294, 10.336, 19.306], [2.154, 4.684, 21.788], [8.657, 8.182, 23.358], [3.406, 1.174, 23.366], [3.386, 3.169, 16.448], [1.103, 6.43, 20.127], [7.4, 4.689, 21.771], [10.166, 9.717, 17.986], [4.557, 9.924, 23.791], [8.861, 8.106, 18.17], [9.804, 9.932, 23.783], [8.654, 1.182, 23.354], [7.397, 1.182, 21.769], [9.855, 2.641, 13.807], [6.478, 6.595, 19.912], [10.126, 1.185, 21.97], [4.871, 1.175, 21.969], [5.981, 10.034, 20.148], [9.77, 2.826, 16.441], [4.876, 4.678, 21.978], [3.406, 8.174, 23.366], [6.046, 2.778, 20.232], [2.017, 8.112, 19.682], [8.654, 4.682, 23.358], [5.874, 8.171, 15.53], [5.988, 9.928, 22.258], [10.131, 1.282, 18.461], [1.726, 3.615, 15.294], [0.745, 9.926, 20.029], [2.15, 1.187, 21.781], [4.874, 8.176, 21.975], [8.366, 5.073, 18.273], [7.364, 6.433, 23.737], [4.558, 1.679, 17.696], [0.745, 6.432, 22.266], [5.993, 6.428, 22.263], [3.409, 4.675, 23.371], [10.263, 4.203, 15.056], [5.176, 4.666, 18.751], [6.025, 8.398, 17.818], [3.165, 1.386, 15.491], [6.363, 4.833, 14.41], [5.217, 9.981, 15.218], [3.303, 5.225, 17.226], [1.448, 0.009, 13.897], [0.905, 1.329, 15.39], [1.91, 6.673, 16.27], [9.711, 8.395, 13.64], [8.642, 6.48, 16.68], [1.53, 0.366, 17.371], [3.65, 10.152, 16.914], [8.659, 0.348, 13.731], [7.073, 2.497, 13.924], [5.689, 7.041, 13.904], [7.841, 8.598, 15.305], [3.963, 7.748, 16.423], [8.383, 2.99, 19.384], [2.866, 4.645, 19.541], [5.051, 1.382, 14.005], [5.227, 8.133, 12.025], [9.892, 9.988, 15.928]]}, "notes_on_the_results": {"known_limit": "Where our DFT code holds a lanthanide's 4f shell in the core, it uses pslibrary's PAW files with an added f projector. That projector was set by agreement with VASP, so a repeat in VASP isn't wholly independent. "}, "run_times": ["melt and quench of 2 cells with the learned potential PET-MAD, 64 runs (164 atoms): 3,714 to 6,602 s each on 4 vCPUs (AMD EPYC).", "r²SCAN relaxation in our DFT code, 128 runs (164 atoms): 125 to 1,239 s each on 16 vCPUs (AMD EPYC, Intel Xeon).", "HSE06 single point in our DFT code, 4 runs (164 atoms): 522 to 854 s each on 16 vCPUs (AMD EPYC, Intel Xeon)."]}